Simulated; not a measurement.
{"formula": "LaPdPt", "space_group": "Cmcm", "property": "Bader charges", "method": {"name": "r²SCAN, with Bader's analysis of the density", "program": "our DFT code", "known_error": "In our tests on over 100 crystals, our DFT code's and VASP's mean charges of an element differed by 0.01 e in the median, and by about 0.3 e at most, in perchlorates, where our DFT code's match a calculation with all the electrons."}, "notes": ["A Bader charge is not an oxidation state: in a salt it's usually smaller, and in an alloy it also counts how the atoms share the space.", "Our own script averages the atoms' charges, and gives any maximum of the density on a bond between two like atoms of a non-metal or metalloid to those atoms.", "Electrons between the atoms, as in an electride, count as an atom's unless the density has a maximum there.", "The values leave out spin–orbit coupling."], "structure": {"cell": {"a": 4.38, "b": 9.955, "c": 5.782}, "sites": [["La", "4c", 0, 0.3167, 0.25], ["Pd", "4c", 0, 0.6034, 0.25], ["Pt", "4a", 0, 0, 0]], "relaxed_in": "r²SCAN", "starting_structure": "a calculated one from the Alexandria database"}, "values": {"mean_charges_e": {"La": 1.55, "Pd": -0.67, "Pt": -0.88}, "mean_basin_volumes_Å3": {"La": 20.3, "Pd": 19.9, "Pt": 22.9}}, "ground_state": {"method": "r²SCAN", "program": "our DFT code", "energy_above_hull_meV_per_atom": 49, "magnetic_order": "none"}, "run_times": {"this_property": ["Our DFT code, r²SCAN single point with Bader charges (6 atoms, 756 k-points): 40 s on 4 vCPUs (Intel Xeon)."]}}